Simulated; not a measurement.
{"material": "amorphous TiO₂", "defect": "interstitial Ag", "method": "These results are calculated by density functional theory, in the hybrid HSE06 unless a key names another functional. The film is modelled by 6 periodic cells, with no surface, which were chosen from 8 for a low energy and a wide gap. First the learned potential PET-MAD-S 1.6 quenched them from the melt at about 50 K/ps, with springs to keep hot anions from pairing. r²SCAN then aged each by keeping whichever of over 100 local disturbances lowered it, and r²SCAN+rVV10 relaxed it to zero stress. Plain r²SCAN then relaxed its atoms once more. Each site is a random hollow of a cell. The film only relaxes about the defect, and isn't melted or annealed with it, so an impurity that was there during growth may be bonded otherwise. The search can move the defect by a bond or more, and to another place at each charge. Our plane-wave PAW DFT code relaxed each charge at fixed volume and spin, first in r²SCAN (500 eV) from distorted starts and from the neighbouring charges' structures, and then in HSE06 (450 eV) from the best of those, at Γ. Spin–orbit coupling and zero-point motion are left out. Charged cells have Kumagai and Oba's correction, and vertical levels that of Gake et al., both in our own code, with the film's dielectric constants from perturbation theory in r²SCAN, at Γ in one to three of its cells.", "known_error": "In our tests, mostly on vacancies, H and main-group guests in oxides and nitrides, a site's thermodynamic level in HSE06 moved by 0.05 eV in VASP at the same structures (root mean square), by 0.2 in a cell four times as large, and by 0.2 with 60% more starts, which moved a mean of six sites by 0.1. Most hardly moved, and a few by 1 eV or more. Those starts moved HSE06's vertical levels by 0.4 eV, and formation energies in both HSE06 and r²SCAN by 0.2, apart from two sites in Si₃N₄. Where we compared them, HSE06's gaps of such cells lay from about 1.5 eV under measured ones (SiO₂ and AlN) to about 1 over (Nb₂O₅), so whether a level near an edge is in a real film's gap isn't settled.", "check_against_measurements": "In HSE06, eleven vertical levels in amorphous oxides were 0.9 eV from measured absorption, photoemission and detrapping energies (root mean square), which misses our bar of 0.6, though an absorption also has the attraction that these leave out. The error in a change was 1.2 eV, against 2.1 for predicting none. HSE06's thermodynamic levels in two silicate glasses failed against redox potentials in melts: under 80% of pairs were in order, and changes were worse than predicting none. A melt compensates each charge and these cells don't, and the errors follow the defect's charge, by about 1 eV for each unit.", "definitions": "A level is the Fermi level at which two relaxed charges are equal in energy, whatever barrier lies between them. A vertical level keeps the atoms of its first charge, and has no attraction between electron and hole. Each method's edges are its own highest filled and lowest empty levels of the same cell with nothing added. They can be tail states, and they and the film's own traps can lie on the miscoordinated atoms that a fast quench leaves. U is the level at which a charge gains an electron less that at which it loses one. It is given only at sites where every carrier is on or beside the defect, and the spin on the Ag changes in both steps with no bond between anions made or broken, so its mean needn't be the difference of the mean levels. A carrier counts as spread if under about half of it lies in a sphere of 15 atoms' volume. So small a cell can't hold a shallow, hydrogen-like state. A state with no unpaired electron is spin-restricted. Each method has its own state of each charge, which is the lowest that it found, except that one with a spread carrier has to be 0.7 eV lower to count, and one with a carrier trapped elsewhere 0.5 eV. Charges that weren't tried can be lower, as the film itself can trap further carriers. A bond is any contact within 0.45 Å of the covalent radii's sum that no third atom bridges at over 80°. Formation energies have the Fermi level at the method's own valence edge, and exchange atoms with fcc Ag. They leave out what the glass itself gained, where undoing the defect shows a gain. If the Ag held all the change, its formal valence would be the charge. An atom's spin or share is that in its Voronoi cell.", "charges_tried": ["+3", "+2", "+1", "0", "−1"], "site": "3 of 6", "place_angstrom": [3.07, 6.52, 10.05], "the_host_cells_atoms_by_number_of_bonds_in_r2scan": {"O": {"2": 15, "3": 51, "4": 6}, "Ti": {"5": 11, "6": 23, "7": 2}}, "structure_before_relaxing_made_from_the_r2scan_host": {"lattice_angstrom": [[10.487, 0.106, 0.014], [0.114, 10.981, 0.241], [0.017, 0.239, 10.713]], "positions_angstrom": {"O1": [6.76, 10.45, 10.22], "O2": [5.53, 4.83, 2.28], "O3": [4.77, 5.55, 10.15], "O4": [4.25, 8.07, 8.54], "O5": [6.57, 1.28, 1.33], "O6": [2.35, 3.66, 6.35], "O7": [2.44, 10.53, 4.53], "O8": [7.01, 5.62, 9.1], "O9": [0.89, 9.74, 0.11], "O10": [2.96, 9.18, 2.09], "O11": [5.14, 6.14, 7.32], "O12": [2.54, 11.28, 7.85], "O13": [1.26, 11.02, 2.43], "O14": [10.51, 5.24, 1.99], "O15": [5.25, 8.4, 5.93], "O16": [8.03, 5.24, 6.68], "O17": [10.33, 3.77, 10.89], "O18": [1.51, 1.32, -0.18], "O19": [10.34, 4.93, 7.31], "O20": [3.52, 6.74, 1.22], "O21": [10.3, 7.32, 6.8], "O22": [0.78, 2.41, 7.95], "O23": [7.03, 9.34, 4.1], "O24": [3.74, 6.77, 4.85], "O25": [6.07, 3.58, 7.82], "O26": [4.7, 3.18, 0.64], "O27": [0.74, 2.7, 3.22], "O28": [9.84, 6.08, 9.46], "O29": [2.83, 9.12, 6.83], "O30": [0.33, 7.08, 0.6], "O31": [8.21, 10.33, 1.95], "O32": [8.21, 3.77, 2.57], "O33": [4.35, 1.87, 6.59], "O34": [9.52, 1.55, 1.7], "O35": [2.28, 6.34, 6.64], "O36": [9.49, 0.78, 10.05], "O37": [1.32, 7.17, 3.48], "O38": [3.7, 0.89, 0.93], "O39": [1.83, 5.41, 9.43], "O40": [3.73, 10.24, 10.18], "O41": [3.15, 4.97, 3.31], "O42": [10.23, 10.97, 6.58], "O43": [1.46, 1.49, 5.5], "O44": [0.58, 9.13, 5.17], "O45": [6.75, 1.93, 5.93], "O46": [3.51, 2.12, 3.72], "O47": [2.32, 4.02, 0.86], "O48": [6.95, 8.31, 8.52], "O49": [8.75, 9.08, 10.48], "O50": [0.47, 4.95, 4.96], "O51": [6.54, 6.06, 4.81], "O52": [5.69, 9.83, 1.75], "O53": [7.14, 3.56, 0.11], "O54": [5.52, 7.39, 3.0], "O55": [8.14, 7.61, 2.1], "O56": [1.34, 7.93, 8.83], "O57": [5.59, 1.83, 9.49], "O58": [9.43, 2.62, 5.8], "O59": [5.1, 4.12, 5.14], "O60": [5.49, 11.17, 4.68], "O61": [5.88, 7.73, 0.26], "O62": [5.42, 10.62, 7.65], "O63": [3.34, 3.02, 9.01], "O64": [6.24, 2.22, 3.41], "O65": [7.73, 0.83, 7.91], "O66": [9.6, 9.26, 8.29], "O67": [8.37, 7.79, 5.57], "O68": [8.86, 3.25, 8.81], "O69": [8.22, 0.63, 4.18], "O70": [10.38, 9.05, 2.5], "O71": [9.11, 6.4, 3.88], "O72": [7.87, 10.01, 6.6], "Ti73": [10.1, 7.09, 2.41], "Ti74": [6.88, 0.27, 3.06], "Ti75": [0.61, 5.41, 10.81], "Ti76": [2.98, 2.71, 10.76], "Ti77": [8.49, 1.1, 5.98], "Ti78": [5.48, 0.38, 0.22], "Ti79": [4.95, 5.67, 3.89], "Ti80": [7.42, 7.51, 3.91], "Ti81": [9.43, 6.11, 5.74], "Ti82": [3.8, 7.49, 6.71], "Ti83": [4.58, 8.16, 1.65], "Ti84": [1.9, 1.37, 3.67], "Ti85": [1.07, 6.27, 8.04], "Ti86": [3.83, 9.94, 8.34], "Ti87": [7.85, 9.9, 8.75], "Ti88": [0.51, 3.39, 6.18], "Ti89": [2.47, 10.56, 0.81], "Ti90": [1.44, 9.22, 3.44], "Ti91": [6.04, 1.59, 7.64], "Ti92": [1.59, 10.61, 6.23], "Ti93": [5.01, 2.14, 4.78], "Ti94": [0.11, 8.61, 9.93], "Ti95": [6.15, 4.94, 6.49], "Ti96": [5.8, 7.1, 9.22], "Ti97": [2.7, 2.28, 7.46], "Ti98": [3.92, 4.97, 1.14], "Ti99": [9.79, -0.08, 1.13], "Ti100": [6.17, 9.84, 5.77], "Ti101": [9.58, 9.05, 6.4], "Ti102": [9.91, 3.35, 2.09], "Ti103": [5.78, 3.96, 9.72], "Ti104": [6.61, 3.27, 1.87], "Ti105": [2.11, 5.84, 4.5], "Ti106": [8.69, 4.97, 8.52], "Ti107": [7.34, 8.94, 0.95], "Ti108": [10.29, 2.3, 9.58], "Ag109": [3.07, 6.52, 10.05]}}, "gap_in_hse06_ev": 4.27, "gap_in_r2scan_ev": 3.01, "levels": [{"charges": "+3/+2", "above_valence_edge_in_hse06_ev": 1.3, "below_conduction_edge_in_hse06_ev": 2.97, "above_valence_edge_in_r2scan_ev": 0.71}, {"charges": "+2/+1", "above_valence_edge_in_hse06_ev": 1.43, "below_conduction_edge_in_hse06_ev": 2.84, "above_valence_edge_in_r2scan_ev": 0.8}, {"charges": "+1/0", "above_valence_edge_in_hse06_ev": 3.61, "below_conduction_edge_in_hse06_ev": 0.66, "above_valence_edge_in_r2scan_ev": 2.92, "notes_on_hse06": ["Here a carrier lies mainly on the film's atoms beyond the defect's first neighbours at charge 0, in a trap that the film has anyway or that the defect made."]}, {"charges": "0/−1", "above_valence_edge_in_hse06_ev": 3.72, "below_conduction_edge_in_hse06_ev": 0.55, "above_valence_edge_in_r2scan_ev": 2.91, "notes_on_hse06": ["Here a carrier lies mainly on the film's atoms beyond the defect's first neighbours at charge 0 and −1, in a trap that the film has anyway or that the defect made."]}], "vertical_levels": [{"from_charge": "+3", "to_charge": "+2", "above_valence_edge_in_hse06_ev": 2.51, "below_conduction_edge_in_hse06_ev": 1.76}, {"from_charge": "+2", "to_charge": "+3", "above_valence_edge_in_hse06_ev": 0.13, "below_conduction_edge_in_hse06_ev": 4.14}, {"from_charge": "+2", "to_charge": "+1", "above_valence_edge_in_hse06_ev": 2.7, "below_conduction_edge_in_hse06_ev": 1.57}, {"from_charge": "+1", "to_charge": "+2", "above_valence_edge_in_hse06_ev": 0.37, "below_conduction_edge_in_hse06_ev": 3.9}], "u_by_charge_in_hse06_ev": {"+2": 0.13}, "states_in_hse06": [{"charge": "+3", "unpaired_electrons": 0, "carriers": "on or beside the defect", "lowest_of_the_charges_tried_at_fermi_levels": "below 1.30 eV", "formation_energy_in_r2scan_ev": -2.65, "correction_included_in_hse06_ev": 1.31, "bonds_of_the_added_Ag": "O at 1.94, O at 1.96, O at 1.98, O at 2.06, O at 2.44 Å", "other_minima": [{"uncorrected_energy_over_this_in_hse06_ev": 0.44, "unpaired_electrons": 2, "carriers": "some trapped elsewhere in the film"}], "unpaired_electrons_tried_in_either_method": [0, 2], "starts": {"HSE06": 4, "r²SCAN": 22}, "largest_force_ev_per_angstrom": 0.024, "relaxed_positions_of_atoms_that_moved_over_0.15_angstrom": {"O4": [4.37, 7.99, 8.48], "O5": [6.68, 1.37, 1.4], "O6": [2.2, 3.62, 6.36], "O8": [7.16, 5.61, 9.08], "O9": [0.75, 9.74, 0.25], "O11": [5.3, 6.13, 7.23], "O14": [10.69, 5.29, 2.08], "O15": [5.18, 8.36, 5.78], "O17": [10.34, 3.74, 11.07], "O18": [1.5, 1.28, 0.0], "O19": [10.39, 4.9, 7.12], "O20": [3.57, 6.8, 0.99], "O22": [0.81, 2.22, 8.22], "O24": [3.51, 6.49, 4.87], "O27": [0.71, 2.83, 3.67], "O28": [10.01, 5.76, 9.4], "O30": [0.01, 7.08, 0.52], "O32": [8.3, 3.84, 2.69], "O34": [9.61, 1.6, 1.98], "O35": [2.46, 6.26, 7.14], "O36": [9.42, 0.83, 10.27], "O37": [1.35, 7.3, 3.24], "O38": [3.8, 0.68, 0.5], "O39": [1.95, 5.93, 9.73], "O40": [3.3, 9.64, 10.19], "O41": [3.23, 5.02, 2.91], "O47": [2.34, 3.98, 0.69], "O49": [8.61, 9.11, 10.41], "O50": [0.55, 5.12, 4.83], "O54": [5.36, 7.4, 3.0], "O56": [1.19, 8.08, 8.81], "O57": [5.74, 1.94, 9.48], "O58": [9.46, 2.59, 5.95], "Ti73": [10.0, 7.24, 2.36], "Ti75": [0.61, 5.34, 10.96], "Ti78": [5.68, 0.54, 0.2], "Ti82": [3.88, 7.34, 6.71], "Ti88": [0.56, 3.36, 5.66], "Ti94": [-0.11, 8.75, 9.98], "Ti96": [5.96, 7.07, 9.2], "Ti97": [2.51, 2.2, 7.43], "Ti98": [3.99, 4.87, 1.04], "Ti99": [9.75, -0.02, 1.28], "Ti102": [9.95, 3.36, 2.28], "Ti103": [5.94, 3.98, 9.72], "Ti105": [2.05, 5.83, 3.98], "Ti106": [8.77, 4.85, 8.37], "Ag109": [2.6, 7.71, 10.13]}}, {"charge": "+2", "unpaired_electrons": 1, "carriers": "on or beside the defect", "lowest_of_the_charges_tried_at_fermi_levels": "above 1.30 eV and below 1.43 eV", "formation_energy_in_r2scan_ev": -1.93, "correction_included_in_hse06_ev": 0.77, "bonds_of_the_added_Ag": "O at 2.06, O at 2.06, O at 2.15, O at 2.33, O at 2.41 Å", "atoms_with_most_spin": [{"atom": "Ag109", "spin": 0.48}, {"atom": "O56", "spin": 0.17, "from_the_added_atom_angstrom": 2.1, "bonds": "Ti at 1.82, Ti at 2.00, Ag at 2.06 Å"}, {"atom": "O39", "spin": 0.15, "from_the_added_atom_angstrom": 2.1, "bonds": "Ti at 1.85, Ti at 1.92, Ag at 2.15 Å"}], "unpaired_electrons_tried_in_either_method": [1], "starts": {"HSE06": 2, "r²SCAN": 15}, "largest_force_ev_per_angstrom": 0.024, "relaxed_positions_of_atoms_that_moved_over_0.15_angstrom": {"O5": [6.69, 1.36, 1.38], "O6": [2.19, 3.63, 6.35], "O9": [0.78, 9.73, 0.22], "O18": [1.52, 1.27, -0.03], "O19": [10.36, 4.89, 7.13], "O22": [0.8, 2.22, 8.19], "O24": [3.55, 6.55, 4.87], "O27": [0.69, 2.83, 3.65], "O28": [9.88, 5.82, 9.41], "O30": [0.03, 7.08, 0.53], "O34": [9.63, 1.6, 1.94], "O35": [2.41, 6.29, 7.06], "O36": [9.44, 0.81, 10.25], "O37": [1.36, 7.27, 3.25], "O38": [3.8, 0.76, 0.67], "O39": [1.86, 5.74, 9.64], "O40": [3.38, 9.87, 10.12], "O41": [3.22, 4.95, 3.01], "O49": [8.61, 9.09, 10.4], "O50": [0.53, 5.11, 4.84], "O56": [1.14, 8.0, 8.82], "Ti73": [10.01, 7.2, 2.36], "Ti78": [5.64, 0.52, 0.22], "Ti85": [0.94, 6.17, 8.02], "Ti88": [0.55, 3.35, 5.64], "Ti94": [-0.08, 8.74, 9.95], "Ti97": [2.51, 2.22, 7.45], "Ti102": [9.95, 3.38, 2.25], "Ti105": [2.07, 5.83, 4.05], "Ti106": [8.73, 4.84, 8.38], "Ag109": [2.64, 7.66, 10.18]}}, {"charge": "+1", "unpaired_electrons": 0, "carriers": "on or beside the defect", "lowest_of_the_charges_tried_at_fermi_levels": "above 1.43 eV and below 3.61 eV", "formation_energy_in_r2scan_ev": -1.13, "correction_included_in_hse06_ev": 0.34, "bonds_of_the_added_Ag": "O at 2.15, O at 2.22, O at 2.35, O at 2.55 Å", "unpaired_electrons_tried_in_either_method": [0, 2], "starts": {"HSE06": 2, "r²SCAN": 13}, "largest_force_ev_per_angstrom": 0.021, "relaxed_positions_of_atoms_that_moved_over_0.15_angstrom": {"O6": [2.14, 3.64, 6.36], "O18": [1.53, 1.29, -0.03], "O19": [10.3, 4.87, 7.16], "O20": [3.66, 6.68, 1.43], "O22": [0.8, 2.19, 8.18], "O27": [0.66, 2.78, 3.6], "O28": [9.79, 5.91, 9.41], "O30": [0.16, 7.05, 0.55], "O34": [9.65, 1.57, 1.87], "O36": [9.48, 0.76, 10.2], "O38": [3.79, 0.83, 0.81], "O40": [3.58, 10.16, 10.09], "O50": [0.45, 5.06, 4.84], "O56": [1.16, 7.83, 8.82], "Ti78": [5.6, 0.48, 0.23], "Ti85": [0.98, 6.09, 7.93], "Ti88": [0.53, 3.3, 5.57], "Ti97": [2.52, 2.24, 7.46], "Ti106": [8.69, 4.85, 8.4], "Ag109": [2.82, 7.54, 10.27]}}, {"charge": "0", "unpaired_electrons": 1, "carriers": "some trapped elsewhere in the film", "lowest_of_the_charges_tried_at_fermi_levels": "above 3.61 eV and below 3.72 eV", "formation_energy_in_r2scan_ev": 1.79, "bonds_of_the_added_Ag": "O at 2.14, O at 2.21, O at 2.33, O at 2.54 Å", "atoms_with_most_spin": [{"atom": "Ti90", "spin": 0.85, "from_the_added_atom_angstrom": 4.6, "bonds": "O at 1.92, O at 2.00, O at 2.07, O at 2.08, O at 2.13, O at 2.14 Å"}], "other_minima": [{"uncorrected_energy_over_this_in_hse06_ev": 0.08, "unpaired_electrons": 1}], "unpaired_electrons_tried_in_either_method": [1], "starts": {"HSE06": 2, "r²SCAN": 11}, "largest_force_ev_per_angstrom": 0.013, "relaxed_positions_of_atoms_that_moved_over_0.15_angstrom": {"O6": [2.16, 3.66, 6.36], "O19": [10.3, 4.83, 7.16], "O20": [3.67, 6.7, 1.4], "O21": [10.17, 7.25, 6.9], "O22": [0.8, 2.21, 8.15], "O27": [0.65, 2.77, 3.62], "O28": [9.78, 5.87, 9.43], "O30": [0.17, 7.02, 0.54], "O34": [9.66, 1.55, 1.9], "O36": [9.51, 0.75, 10.22], "O38": [3.8, 0.86, 0.81], "O44": [0.62, 9.01, 5.33], "O56": [1.16, 7.81, 8.81], "Ti78": [5.6, 0.48, 0.22], "Ti85": [0.96, 6.07, 7.93], "Ti88": [0.52, 3.29, 5.62], "Ti97": [2.52, 2.25, 7.44], "Ti106": [8.69, 4.83, 8.39], "Ag109": [2.82, 7.52, 10.24]}}, {"charge": "−1", "unpaired_electrons": 2, "carriers": "some trapped elsewhere in the film", "lowest_of_the_charges_tried_at_fermi_levels": "above 3.72 eV", "formation_energy_in_r2scan_ev": 4.7, "correction_included_in_hse06_ev": -0.27, "bonds_of_the_added_Ag": "O at 2.13, O at 2.21, O at 2.32, O at 2.51 Å", "atoms_with_most_spin": [{"atom": "Ti90", "spin": 0.85, "from_the_added_atom_angstrom": 4.6, "bonds": "O at 1.93, O at 2.00, O at 2.07, O at 2.07, O at 2.12, O at 2.15 Å"}, {"atom": "Ti79", "spin": 0.6, "from_the_added_atom_angstrom": 5.2, "bonds": "O at 1.90, O at 1.92, O at 1.99, O at 2.05, O at 2.05, O at 2.07 Å"}, {"atom": "Ti95", "spin": 0.18, "from_the_added_atom_angstrom": 5.6, "bonds": "O at 1.80, O at 1.86, O at 1.92, O at 1.98, O at 1.98 Å"}], "other_minima": [{"uncorrected_energy_over_this_in_hse06_ev": 0.41, "unpaired_electrons": 0}], "unpaired_electrons_tried_in_either_method": [0, 2], "starts": {"HSE06": 5, "r²SCAN": 16}, "largest_force_ev_per_angstrom": 0.027, "relaxed_positions_of_atoms_that_moved_over_0.15_angstrom": {"O6": [2.17, 3.66, 6.36], "O13": [1.4, 11.08, 2.46], "O19": [10.3, 4.81, 7.17], "O20": [3.65, 6.7, 1.38], "O21": [10.16, 7.24, 6.92], "O22": [0.8, 2.21, 8.15], "O27": [0.64, 2.77, 3.63], "O28": [9.76, 5.85, 9.43], "O30": [0.16, 7.03, 0.53], "O34": [9.65, 1.54, 1.91], "O36": [9.52, 0.75, 10.22], "O44": [0.64, 9.0, 5.34], "O56": [1.15, 7.81, 8.82], "Ti85": [0.95, 6.06, 7.94], "Ti88": [0.51, 3.29, 5.63], "Ti97": [2.53, 2.26, 7.45], "Ti98": [3.98, 4.89, 1.27], "Ti106": [8.67, 4.82, 8.38], "Ag109": [2.82, 7.47, 10.21]}}]}